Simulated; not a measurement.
{"formula": "BaCuSi2O6", "space_group": "I4/mmm", "property": "infrared spectrum", "method": {"name": "r²SCAN, from the harmonic vibrations at Γ and the Born charges, with those charges from Berry phases, and with the electronic permittivity in HSE06", "program": "dft", "known_error": "In our tests of r²SCAN on 200 measured infrared and Raman lines of 41 crystals, half of the frequencies were within 1.6% and nine in ten within 7%, soft ones worst, but no intensity was compared with a measurement; none of those tests was on a magnet."}, "notes": ["In our tests HSE06's electronic permittivity was 5% below the measured one in MnO, and 7 to 25% below PBEsol+U's in four oxides.", "The lines are at their harmonic, transverse frequencies, and a negative one is imaginary. Stability away from Γ wasn't calculated. Intensities are areas, averaged over directions and for a mole of the formula as it's written. A relative one has the largest as 100, and is null where symmetry forbids the line. Brackets give the direction of the field that is absorbed. Only the main shares of the kinetic energy are given. A line with no motion named may still stretch bonds.", "The remaining notes are on the crystal's structure and ground state.", "r²SCAN can choose the wrong magnetic order, or give one to a crystal that really has none."], "caution": "Some of these results are doubtful; see the notes after them.", "structure": {"cell": {"a": 7.117, "c": 10.972}, "sites": [["Ba", "4d", 0, 0.5, 0.25], ["Cu", "4e", 0, 0, 0.3762], ["Si", "8h", 0.2264, 0.2264, 0], ["O", "8i", 0.265, 0, 0], ["O", "16m", 0.1916, 0.1916, 0.3743]], "relaxed_in": "r²SCAN", "starting_structure": "a calculated one from the Materials Project"}, "values": {"infrared_active_lines": 13, "strongest_line_cm-1": 1093, "its_intensity_km_per_mol": 1898, "total_intensity_km_per_mol": 6704, "highest_polar_longitudinal_frequency_cm-1": 1165, "lines": [{"frequency_cm-1": -23, "symmetry": "A2g", "relative_intensity": null, "raman_active": false, "kinetic_energy": "O 76%, Si 24%", "motion": "turns Si₄O₁₂ groups"}, {"frequency_cm-1": 73, "symmetry": "B1g", "relative_intensity": null, "raman_active": true, "kinetic_energy": "Ba 84%, O 15%"}, {"frequency_cm-1": 77, "symmetry": "Eg", "relative_intensity": null, "raman_active": true, "kinetic_energy": "Ba 98%"}, {"frequency_cm-1": 89, "symmetry": "Eu (⊥ c)", "relative_intensity": 9, "raman_active": false, "kinetic_energy": "Ba 61%, O 18%"}, {"frequency_cm-1": 96, "symmetry": "A2u (∥ c)", "relative_intensity": 6, "raman_active": false, "kinetic_energy": "Ba 59%, O 19%, Cu 15%"}, {"frequency_cm-1": 98, "symmetry": "B1g", "relative_intensity": null, "raman_active": true, "kinetic_energy": "O 78%, Ba 16%", "motion": "bends Si₄O₁₂ groups"}, {"frequency_cm-1": 127, "symmetry": "Eg", "relative_intensity": null, "raman_active": true, "kinetic_energy": "O 76%, Si 21%", "motion": "turns Si₄O₁₂ groups"}, {"frequency_cm-1": 160, "symmetry": "B1u", "relative_intensity": null, "raman_active": false, "kinetic_energy": "O 75%, Si 25%", "motion": "bends Si₄O₁₂ groups"}, {"frequency_cm-1": 167, "symmetry": "Eg", "relative_intensity": null, "raman_active": true, "kinetic_energy": "Cu 59%, O 38%"}, {"frequency_cm-1": 174, "symmetry": "A1g", "relative_intensity": null, "raman_active": true, "kinetic_energy": "Cu 99%"}, {"frequency_cm-1": 186, "symmetry": "A2u (∥ c)", "relative_intensity": 2, "raman_active": false, "kinetic_energy": "Cu 63%, O 28%"}, {"frequency_cm-1": 190, "symmetry": "B2u", "relative_intensity": null, "raman_active": false, "kinetic_energy": "O 100%", "motion": "bends Si₄O₁₂ groups"}, {"frequency_cm-1": 214, "symmetry": "A1u", "relative_intensity": null, "raman_active": false, "kinetic_energy": "O 100%", "motion": "bends Si₄O₁₂ groups"}, {"frequency_cm-1": 237, "symmetry": "Eu (⊥ c)", "relative_intensity": 0, "raman_active": false, "kinetic_energy": "O 66%, Cu 26%", "motion": "bends Si₄O₁₂ groups"}, {"frequency_cm-1": 275, "symmetry": "B2g", "relative_intensity": null, "raman_active": true, "kinetic_energy": "Si 54%, O 46%", "motion": "bends Si₄O₁₂ groups"}, {"frequency_cm-1": 275, "symmetry": "Eg", "relative_intensity": null, "raman_active": true, "kinetic_energy": "O 76%, Si 17%", "motion": "bends Si₄O₁₂ groups"}, {"frequency_cm-1": 308, "symmetry": "A2u (∥ c)", "relative_intensity": 1, "raman_active": false, "kinetic_energy": "O 91%", "motion": "bends Si₄O₁₂ groups"}, {"frequency_cm-1": 315, "symmetry": "Eu (⊥ c)", "relative_intensity": 13, "raman_active": false, "kinetic_energy": "O 72%, Cu 24%", "motion": "bends Si₄O₁₂ groups"}, {"frequency_cm-1": 344, "symmetry": "Eg", "relative_intensity": null, "raman_active": true, "kinetic_energy": "O 82%, Cu 17%", "motion": "bends Si₄O₁₂ groups"}, {"frequency_cm-1": 372, "symmetry": "B1g", "relative_intensity": null, "raman_active": true, "kinetic_energy": "O 92%", "motion": "bends Si₄O₁₂ groups"}, {"frequency_cm-1": 404, "symmetry": "A2g", "relative_intensity": null, "raman_active": false, "kinetic_energy": "Si 56%, O 44%", "motion": "bends Si₄O₁₂ groups"}, {"frequency_cm-1": 420, "symmetry": "Eu (⊥ c)", "relative_intensity": 33, "raman_active": false, "kinetic_energy": "O 55%, Si 41%", "motion": "bends Si₄O₁₂ groups"}, {"frequency_cm-1": 424, "symmetry": "B2u", "relative_intensity": null, "raman_active": false, "kinetic_energy": "O 100%", "motion": "bends Si₄O₁₂ groups"}, {"frequency_cm-1": 426, "symmetry": "A1g", "relative_intensity": null, "raman_active": true, "kinetic_energy": "O 96%", "motion": "bends Si₄O₁₂ groups"}, {"frequency_cm-1": 439, "symmetry": "B2g", "relative_intensity": null, "raman_active": true, "kinetic_energy": "O 86%", "motion": "bends Si₄O₁₂ groups"}, {"frequency_cm-1": 460, "symmetry": "B1u", "relative_intensity": null, "raman_active": false, "kinetic_energy": "O 71%, Si 29%", "motion": "bends Si₄O₁₂ groups"}, {"frequency_cm-1": 472, "symmetry": "Eu (⊥ c)", "relative_intensity": 29, "raman_active": false, "kinetic_energy": "O 83%, Cu 16%", "motion": "bends Si₄O₁₂ groups"}, {"frequency_cm-1": 503, "symmetry": "A1g", "relative_intensity": null, "raman_active": true, "kinetic_energy": "O 83%, Si 17%", "motion": "bends Si₄O₁₂ groups"}, {"frequency_cm-1": 553, "symmetry": "A2u (∥ c)", "relative_intensity": 17, "raman_active": false, "kinetic_energy": "O 76%, Si 24%", "motion": "bends Si₄O₁₂ groups"}, {"frequency_cm-1": 559, "symmetry": "Eg", "relative_intensity": null, "raman_active": true, "kinetic_energy": "O 71%, Si 16%", "motion": "bends Si₄O₁₂ groups"}, {"frequency_cm-1": 570, "symmetry": "A1g", "relative_intensity": null, "raman_active": true, "kinetic_energy": "O 53%, Si 46%"}, {"frequency_cm-1": 630, "symmetry": "Eu (⊥ c)", "relative_intensity": 25, "raman_active": false, "kinetic_energy": "Si 71%, O 28%", "motion": "stretches Si–O"}, {"frequency_cm-1": 753, "symmetry": "B1g", "relative_intensity": null, "raman_active": true, "kinetic_energy": "Si 86%", "motion": "stretches Si–O"}, {"frequency_cm-1": 871, "symmetry": "B2g", "relative_intensity": null, "raman_active": true, "kinetic_energy": "O 79%, Si 21%", "motion": "stretches Si–O symmetrically"}, {"frequency_cm-1": 916, "symmetry": "Eu (⊥ c)", "relative_intensity": 72, "raman_active": false, "kinetic_energy": "O 67%, Si 33%", "motion": "stretches Si–O symmetrically"}, {"frequency_cm-1": 964, "symmetry": "B1u", "relative_intensity": null, "raman_active": false, "kinetic_energy": "O 55%, Si 45%", "motion": "stretches Si–O antisymmetrically"}, {"frequency_cm-1": 981, "symmetry": "Eg", "relative_intensity": null, "raman_active": true, "kinetic_energy": "O 56%, Si 44%", "motion": "stretches Si–O antisymmetrically"}, {"frequency_cm-1": 988, "symmetry": "A1g", "relative_intensity": null, "raman_active": true, "kinetic_energy": "O 67%, Si 33%", "motion": "stretches Si–O symmetrically"}, {"frequency_cm-1": 1027, "symmetry": "A2u (∥ c)", "relative_intensity": 46, "raman_active": false, "kinetic_energy": "O 58%, Si 42%", "motion": "stretches Si–O antisymmetrically"}, {"frequency_cm-1": 1041, "symmetry": "A2g", "relative_intensity": null, "raman_active": false, "kinetic_energy": "O 80%, Si 20%", "motion": "stretches Si–O antisymmetrically"}, {"frequency_cm-1": 1093, "symmetry": "Eu (⊥ c)", "relative_intensity": 100, "raman_active": false, "kinetic_energy": "O 84%, Si 15%", "motion": "stretches Si–O"}, {"frequency_cm-1": 1099, "symmetry": "B2g", "relative_intensity": null, "raman_active": true, "kinetic_energy": "O 89%", "motion": "stretches Si–O"}]}, "ground_state": {"method": "r²SCAN", "program": "dft", "energy_above_hull_meV_per_atom": 7, "magnetic_order": "antiferromagnetic"}, "notes_on_the_results": {"notes": ["By symmetry, the optical modes are 5A1g + 4B1g + 4B2g + 7Eg, seen in Raman spectra alone; 5A2u + 8Eu, seen in infrared spectra alone; and A1u + 3A2g + 3B1u + 2B2u, seen in neither.", "The Born charges, as means over directions and each element's atoms, are 2.70 for Ba, 1.60 for Cu, 3.27 for Si and −1.81 for O.", "The lowest vibration at Γ, at 23i cm⁻¹, is too near zero to tell whether the crystal would distort.", "The remaining notes are on the crystal's structure and ground state.", "The crystal lies 7 meV per atom above another structure of this formula, a measured one (COD 2102629) in space group I4_1/acd.", "Without a U, the gap in r²SCAN of a compound with moments on an open d shell can be several times too narrow."]}, "run_times": {"this_property": ["r²SCAN finite-difference Γ-point phonons with their ground state (20 atoms, 75 k-points, spin-polarised): 14 min on 16 vCPUs (AMD EPYC).", "r²SCAN single point with Berry-phase polarisation, 4 runs (20 atoms, 4×4×4 k-mesh, spin-polarised): 56 to 78 s each on 4 vCPUs (AMD EPYC), summing to 4.2 min.", "r²SCAN single point with Berry-phase polarisation, 12 runs (20 atoms, 4×4×4 k-mesh, spin-polarised): 40 to 63 s each on 16 vCPUs (AMD EPYC), summing to 10 min.", "HSE06 single point (20 atoms, 16 k-points, spin-polarised): 33 s on 16 vCPUs (AMD EPYC).", "HSE06 DFPT permittivity and Born charges with their ground state (20 atoms, 16 k-points, spin-polarised): 4.8 min on 32 vCPUs (AMD EPYC).", "Together these used 9.5 vCPU-hours."]}}